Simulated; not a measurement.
{"subject": "A step of wet etching: the Si–Si bond of SiH₂(SiH₃)–SiH₃, attacked in water by OH⁻, with 6 further water molecules", "context": "The cluster is a free molecule that stands for one site of silicon, with no lattice to hold it. The etchant is met in TMAH, KOH and ammonia baths. Clusters and etchants are crossed systematically, so this needn't be a workable etch, and one step's rate isn't a film's etch rate.", "cluster_smiles": "[SiH3][SiH2:1][SiH3:2]", "etchant_smiles": "[OH-:3]", "numbered_atoms": "1 is the centre, 2 leaves it, and 3 or an atom like it attacks. Protons on N, O, S and halogens are free to move, so the names are of the starting forms.", "total_charge": -1, "method": {"search": "A learned potential (OrbMol-v2), with a correction for the solvent that we fitted to DFT, searched at random for the complexes, intermediates and saddles, with protons passing directly or by way of the other molecules. It kept only paths on which the named etchant breaks the named bond, though a water may bind the centre too, and which leave the cluster's other bonds whole. So an attack by another of the molecules, on another bond or on a capping group may be faster. Most of that search ran on a quicker network that we taught to copy the potential, which then refined the lowest. All structures are closed shells, so no path by way of radicals, or of the solid's own electrons and holes, was searched.", "structures_and_vibrations": "B3LYP-D4 in PySCF, in a C-PCM continuum of water with SMD's radii (but at least 2 Å for metals), then converged the lowest candidates, followed each saddle downhill to both its ends by relaxations in short steps, and gave the vibrations, by differences of its forces. Its basis is def2-SVP on H to F, and def2-TZVP on heavier atoms without the main groups' f functions, with diffuse functions on N, chalcogens and halogens. Every structure, vibration and energy here is from DFT or beyond. ", "energies": "Final energies are single points by PySCF, in the def2-TZVPD basis with density fitting, in SMD's continuum of water at 25 °C, with SMD18's radii for Br and I and at least 2 Å for each metal. Elements past Kr have def2's scalar-relativistic core potentials, and there is no other relativity, no spin–orbit coupling and no counterpoise correction. The second continuum is C-PCM, with 1.2 times the van der Waals radii (1.32 Å for H, and at least 2.4 Å for metals) and no surface tensions. The values in a vacuum are on the same structures. There most ions with two or more negative charges don't bind their last electrons, which only the basis holds in. CCSD(T) is a composite estimate of its basis limit in a vacuum, with ωB97M-V's solvation energy added: Hartree–Fock in quadruple zeta, MP2's correlation extrapolated from triple and quadruple zeta (both by PySCF), and Psi4's DLPNO-CCSD(T) less its local MP2 in triple zeta, with its normal cut-offs, but for a tight one on pairs and looser ones on triples. The bases are jun-cc-pV(n+d)Z for H, B to F and Al to Cl, cc-pwCVnZ for the d block, and aug-cc-pwCVnZ less its highest diffuse shell for the heavier p block, with core potentials from Cu on. The d block's outer cores and the heavier p block's d shells are correlated, and other cores are frozen. On 14 small reactions of ours, the local approximation was 0.014 eV (0.6% of their mean size) from canonical CCSD(T) on average, and at most 0.04 eV (3%), and bound every complex a little too weakly.", "charges_and_bond_orders": "Charges, Wiberg's bond orders (both in intrinsic atomic orbitals) and frontier levels are ωB97M-V's in SMD. Atoms are numbered by their lines in that point's own structure, and angles are in degrees.", "free_energies": "A free energy adds to each method's energy the zero-point and thermal terms of a rigid rotor and harmonic oscillator, with Grimme's free-rotor entropy for soft modes, at 1 mol/L. Each state is the lowest arrangement that was found for it, with no symmetry number or entropy of conformers, so values are for one bond. Changes of conformer and of hydrogen bonds, the moves of protons away from an intermediate's centre or within the reactants' and products' complexes, and a metal's uptake of water are all taken to be fast.", "barriers_and_rates": "The barrier is the largest rise in free energy along the path, from the separate reactants, their complex, or any intermediate that is reached before that rise's top. B3LYP-D4, with estimated thermal terms, judges which minima off the path are so reached. But where such a minimum seemed deep enough to raise the barrier, and its way in lay within about 30 kJ/mol of that top, ωB97M-V at 25 °C settles it for all methods. Every method's barrier is along the path that is lowest by ωB97M-V, which needn't be its own lowest. Rates are Eyring's, with no tunnelling or recrossing. The continuum is that of pure water at 25 °C at every temperature, which is a rough stand-in for a hot or concentrated bath, and its own entropy is counted in the energy. Bringing molecules together costs a gas's entropy here, so a barrier from the separate reactants probably grows too fast with temperature, by roughly 15 kJ/mol in 100 K, and these rates give no reliable activation energy."}, "known_errors": "These calculations missed their check against measurements, in every method. On 31 measured rates of molecules in water, ωB97M-V's barriers are 13 kJ/mol (17%) off on average, which is over a hundredfold in rate. It orders 49 of 53 clearly different pairs of molecules' rates rightly, but its differences are about as far off as the measured ones are large. Against 19 etch rates of Si, Ge and their compounds, each taken as one site's barrier, it's 27 kJ/mol (30%) off, and orders only 16 of 21 clear pairs rightly, so it doesn't predict selectivities. Its 22 activation energies are 30 kJ/mol (51%) too low on average. No molecule tested an oxidation, fluoride's attack on Si, or any bond of Si or Ge but Si–O, and nothing tested HfO₂, ZrO₂, a low-k film or any III–V compound but AlN. For Si–Si and Si–H bonds, ωB97M-V's barriers are 4 kJ/mol (5%) off on average against five etch rates of silicon, in baths with no oxidant. Water's own path also runs in such a bath, so a barrier above water's doesn't mean that this etchant slows the step. In our own tests, three new searches in place of the one, with an earlier and less thorough way of following them up, moved 102 barriers by 4 kJ/mol (6%) on average, 13 of them by over 10, and by at most 26. Converging and vibrating the structures again in a triple-zeta basis on every atom moved 21 smaller cases' barriers by 1.2 kJ/mol (1.4%) on average, and by at most 4. The forces leave out the grid's response. Adding it, on a finer grid, moved 34 structures' free energies by 0.3 kJ/mol on average (0.4% of a typical barrier), and by at most 3.", "separate_reactants": {"about": "The zero of every level is the cluster alone at 1 mol/L, and the etchant together with its waters at 1 mol/L, each in the continuum. The etchant's waters are arranged as in a further search, for forms with fewer hydrogen bonds, whose softer vibrations lower the free energy. ", "cluster": {"centre": "Si2", "centre's_charge": 0.2, "centre's_neighbours": [{"atoms": "Si2–Si3", "group": "SiH₃, which leaves", "length_ang": 2.348, "bond_order": 1.01, "charge": 0.4}, {"atoms": "Si2–Si1", "group": "SiH₃", "length_ang": 2.347, "bond_order": 1.01, "charge": 0.4, "angle_from_the_leaving_atom": 111}, {"atoms": "Si2–H7", "group": "H", "length_ang": 1.489, "bond_order": 0.96, "charge": -0.11, "angle_from_the_leaving_atom": 110}, {"atoms": "Si2–H8", "group": "H", "length_ang": 1.489, "bond_order": 0.96, "charge": -0.11, "angle_from_the_leaving_atom": 110}], "highest_filled_eV": -9.796, "lowest_empty_eV": 1.121}, "etchant_with_its_waters": {"molecules": "OH⁻ + 6 H₂O", "highest_filled_eV": -10.06}}, "mechanism": "associative: the centre takes a new group, and the bond breaks afterwards", "lowest_path_found": [{"point": "the reactants' complex", "molecules": "Si₃H₈ + OH⁻ + 6 H₂O", "free_energy_at_25_C_kJ_per_mol": {"ωB97M-V": 36.0, "PBE0-D3(BJ)": 34.8, "r²SCAN-D4": 32.9, "LC-ωPBE-D3(BJ)": 39.5, "ωB97M-V in C-PCM": 35.3}, "energy_without_thermal_terms_by_ωB97M-V_kJ_per_mol": -28.3, "centre": "Si2", "centre's_charge": 0.2, "centre's_neighbours": [{"atoms": "Si2–Si3", "group": "SiH₃, which leaves", "length_ang": 2.347, "bond_order": 1.01, "charge": 0.4}, {"atoms": "Si2–Si1", "group": "SiH₃", "length_ang": 2.347, "bond_order": 1.01, "charge": 0.4, "angle_from_the_leaving_atom": 110}, {"atoms": "Si2–H14", "group": "H", "length_ang": 1.49, "bond_order": 0.96, "charge": -0.11, "angle_from_the_leaving_atom": 109}, {"atoms": "Si2–H15", "group": "H", "length_ang": 1.485, "bond_order": 0.96, "charge": -0.11, "angle_from_the_leaving_atom": 110}]}, {"point": "saddle 1", "what": "Between the two ends of its descents, Si2–O4 forms.", "unstable_mode_per_cm": "89i", "that_mode_mostly_changes": ["Si2–O4"], "free_energy_at_25_C_kJ_per_mol": {"ωB97M-V": 53.8, "PBE0-D3(BJ)": 56.4, "r²SCAN-D4": 53.7, "LC-ωPBE-D3(BJ)": 62.6, "ωB97M-V in C-PCM": 46.9}, "energy_without_thermal_terms_by_ωB97M-V_kJ_per_mol": -22.5, "centre": "Si2", "centre's_charge": 0.3, "centre's_neighbours": [{"atoms": "Si2–Si3", "group": "SiH₃, which leaves", "length_ang": 2.341, "bond_order": 0.99, "charge": 0.37}, {"atoms": "Si2–Si1", "group": "SiH₃", "length_ang": 2.342, "bond_order": 0.99, "charge": 0.38, "angle_from_the_leaving_atom": 117}, {"atoms": "Si2–O4", "group": "OH", "length_ang": 2.207, "bond_order": 0.2, "charge": -0.9, "hydrogen_bonds_accepted": 2, "angle_from_the_leaving_atom": 83}, {"atoms": "Si2–H14", "group": "H", "length_ang": 1.542, "bond_order": 0.82, "charge": -0.25, "angle_from_the_leaving_atom": 99}, {"atoms": "Si2–H15", "group": "H", "length_ang": 1.487, "bond_order": 0.93, "charge": -0.14, "angle_from_the_leaving_atom": 118}]}, {"point": "intermediate 1", "what": "an adduct", "molecules": "Si₃H₉O⁻ + 6 H₂O", "free_energy_at_25_C_kJ_per_mol": {"ωB97M-V": 39.8, "PBE0-D3(BJ)": 41.1, "r²SCAN-D4": 41.8, "LC-ωPBE-D3(BJ)": 53.0, "ωB97M-V in C-PCM": 34.2}, "energy_without_thermal_terms_by_ωB97M-V_kJ_per_mol": -36.2, "centre": "Si2", "centre's_charge": 0.53, "centre's_neighbours": [{"atoms": "Si2–Si3", "group": "SiH₃, which leaves", "length_ang": 2.527, "bond_order": 0.75, "charge": 0.14}, {"atoms": "Si2–Si1", "group": "SiH₃", "length_ang": 2.345, "bond_order": 0.96, "charge": 0.31, "angle_from_the_leaving_atom": 89}, {"atoms": "Si2–O4", "group": "OH", "length_ang": 1.864, "bond_order": 0.39, "charge": -0.88, "hydrogen_bonds_accepted": 2, "angle_from_the_leaving_atom": 174}, {"atoms": "Si2–H14", "group": "H", "length_ang": 1.498, "bond_order": 0.89, "charge": -0.18, "angle_from_the_leaving_atom": 88}, {"atoms": "Si2–H15", "group": "H", "length_ang": 1.494, "bond_order": 0.88, "charge": -0.18, "angle_from_the_leaving_atom": 88}]}, {"point": "saddle 2", "what": "Between the two ends of its descents, Si2–Si3 breaks.", "unstable_mode_per_cm": "62i", "that_mode_mostly_changes": ["Si2–Si3"], "free_energy_at_25_C_kJ_per_mol": {"ωB97M-V": 62.3, "PBE0-D3(BJ)": 64.5, "r²SCAN-D4": 65.9, "LC-ωPBE-D3(BJ)": 82.9, "ωB97M-V in C-PCM": 58.6}, "energy_without_thermal_terms_by_ωB97M-V_kJ_per_mol": -13.9, "centre": "Si2", "centre's_charge": 0.7, "centre's_neighbours": [{"atoms": "Si2–Si3", "group": "SiH₃, which leaves", "length_ang": 2.887, "bond_order": 0.4, "charge": -0.11}, {"atoms": "Si2–Si1", "group": "SiH₃", "length_ang": 2.335, "bond_order": 0.97, "charge": 0.33, "angle_from_the_leaving_atom": 82}, {"atoms": "Si2–O4", "group": "OH", "length_ang": 1.712, "bond_order": 0.65, "charge": -0.85, "hydrogen_bonds_accepted": 2, "angle_from_the_leaving_atom": 85}, {"atoms": "Si2–H14", "group": "H", "length_ang": 1.489, "bond_order": 0.89, "charge": -0.17, "angle_from_the_leaving_atom": 80}, {"atoms": "Si2–H15", "group": "H", "length_ang": 1.525, "bond_order": 0.77, "charge": -0.24, "angle_from_the_leaving_atom": 176}]}, {"point": "intermediate 2", "what": "an intermediate with the bond broken and a new group on the centre", "molecules": "Si₂H₆O + SiH₃⁻ + 6 H₂O", "free_energy_at_25_C_kJ_per_mol": {"ωB97M-V": 43.4, "PBE0-D3(BJ)": 48.3, "r²SCAN-D4": 46.9, "LC-ωPBE-D3(BJ)": 66.5, "ωB97M-V in C-PCM": 37.1}, "energy_without_thermal_terms_by_ωB97M-V_kJ_per_mol": -30.2, "centre": "Si2", "centre's_charge": 0.84, "centre's_neighbours": [{"atoms": "Si2–Si3", "group": "SiH₃, which leaves", "length_ang": 4.194, "bond_order": 0, "charge": -0.21}, {"atoms": "Si2–Si1", "group": "SiH₃", "length_ang": 2.352, "bond_order": 0.98, "charge": 0.34, "angle_from_the_leaving_atom": 69}, {"atoms": "Si2–O4", "group": "OH", "length_ang": 1.664, "bond_order": 0.75, "charge": -0.89, "hydrogen_bonds_accepted": 2, "angle_from_the_leaving_atom": 43}, {"atoms": "Si2–H14", "group": "H", "length_ang": 1.488, "bond_order": 0.91, "charge": -0.17, "angle_from_the_leaving_atom": 125}, {"atoms": "Si2–H15", "group": "H", "length_ang": 1.488, "bond_order": 0.91, "charge": -0.17, "angle_from_the_leaving_atom": 126}]}, {"point": "saddle 3", "what": "Between the two ends of its descents, H19 moves from O4 to Si3.", "unstable_mode_per_cm": "934i", "that_mode_mostly_changes": ["O4–H19", "Si3–H19"], "free_energy_at_25_C_kJ_per_mol": {"ωB97M-V": 43.9, "PBE0-D3(BJ)": 45.1, "r²SCAN-D4": 38.5, "LC-ωPBE-D3(BJ)": 63.2, "ωB97M-V in C-PCM": 37.8}, "energy_without_thermal_terms_by_ωB97M-V_kJ_per_mol": -20.4, "centre": "Si2", "centre's_charge": 0.84, "centre's_neighbours": [{"atoms": "Si2–Si3", "group": "SiH₃, which leaves", "length_ang": 4.092, "bond_order": 0, "charge": -0.03}, {"atoms": "Si2–Si1", "group": "SiH₃", "length_ang": 2.356, "bond_order": 0.96, "charge": 0.32, "angle_from_the_leaving_atom": 70}, {"atoms": "Si2–O4", "group": "OH", "length_ang": 1.646, "bond_order": 0.8, "charge": -0.93, "hydrogen_bonds_accepted": 2, "angle_from_the_leaving_atom": 42}, {"atoms": "Si2–H14", "group": "H", "length_ang": 1.492, "bond_order": 0.9, "charge": -0.18, "angle_from_the_leaving_atom": 126}, {"atoms": "Si2–H15", "group": "H", "length_ang": 1.492, "bond_order": 0.9, "charge": -0.18, "angle_from_the_leaving_atom": 126}], "other_changing_bonds": [{"atoms": "Si3–H19", "length_ang": 1.885, "bond_order": 0.49}, {"atoms": "O4–H19", "length_ang": 1.188, "bond_order": 0.43}]}, {"point": "the products' complex", "molecules": "Si₂H₅O⁻ + SiH₄ + 6 H₂O", "free_energy_at_25_C_kJ_per_mol": {"ωB97M-V": -66.4, "PBE0-D3(BJ)": -47.1, "r²SCAN-D4": -59.6, "LC-ωPBE-D3(BJ)": -50.4, "ωB97M-V in C-PCM": -68.5}, "energy_without_thermal_terms_by_ωB97M-V_kJ_per_mol": -129.9, "centre": "Si2", "centre's_charge": 0.86, "centre's_neighbours": [{"atoms": "Si2–Si3", "group": "SiH₄, which leaves", "length_ang": 4.444, "bond_order": 0, "charge": 0.56}, {"atoms": "Si2–Si1", "group": "SiH₃", "length_ang": 2.36, "bond_order": 0.94, "charge": 0.31}, {"atoms": "Si2–O4", "group": "O", "length_ang": 1.617, "bond_order": 0.89, "charge": -1.03, "hydrogen_bonds_accepted": 3}, {"atoms": "Si2–H14", "group": "H", "length_ang": 1.498, "bond_order": 0.88, "charge": -0.2}, {"atoms": "Si2–H15", "group": "H", "length_ang": 1.5, "bond_order": 0.88, "charge": -0.2}], "imaginary_modes_counted_as_real_per_cm": ["20i"]}], "barrier": {"at_25_C_kJ_per_mol": {"ωB97M-V": 62.3, "PBE0-D3(BJ)": 64.5, "r²SCAN-D4": 65.9, "LC-ωPBE-D3(BJ)": 82.9, "ωB97M-V in C-PCM": 58.6}, "range_over_the_methods_kJ_per_mol": 24.3, "that_range_as_percent_of_ωB97M-V's_barrier": 39, "by_ωB97M-V_it_runs": "from the separate reactants to saddle 2", "its_parts_by_ωB97M-V_kJ_per_mol": {"energy_in_a_vacuum": -76.5, "the_continuum": 62.6, "zero_point_energy": 16.3, "thermal_enthalpy": -4.2, "minus_T_times_entropy": 64.2}, "the_same_rise_by_the_structures'_B3LYP-D4_kJ_per_mol": 84.9}, "rates": [{"celsius": 25, "barrier_by_ωB97M-V_kJ_per_mol": 62.3, "log10_of_the_rate_per_second_with_1_mol_per_L_of_etchant": {"ωB97M-V": 1.9, "PBE0-D3(BJ)": 1.5, "r²SCAN-D4": 1.3, "LC-ωPBE-D3(BJ)": -1.7, "ωB97M-V in C-PCM": 2.5}, "log10_of_the_dilute_rate_constant_from_the_separate_reactants_by_ωB97M-V_L_per_mol_s": 1.9}, {"celsius": 80, "barrier_by_ωB97M-V_kJ_per_mol": 73.7, "log10_of_the_rate_per_second_with_1_mol_per_L_of_etchant": {"ωB97M-V": 2.0, "PBE0-D3(BJ)": 1.6, "r²SCAN-D4": 1.4, "LC-ωPBE-D3(BJ)": -1.1, "ωB97M-V in C-PCM": 2.5}}], "net_reaction": {"about": "That bond's reaction with the neutral reagent, between separate molecules in the continuum with no explicit water, each at 1 mol/L but for water, which is pure. Against eight measured equilibria, ωB97M-V's net reactions are 28 kJ/mol (109%) too favourable for the four in which HF replaces a borate's OH, and 6 (47%) off on average for the rest.", "smiles": "O + [SiH3][SiH2][SiH3] >> O[SiH2][SiH3] + [SiH4]", "free_energy_at_25_C_kJ_per_mol": {"ωB97M-V": -72.9, "PBE0-D3(BJ)": -51.1, "r²SCAN-D4": -63.9, "LC-ωPBE-D3(BJ)": -58.8, "CCSD(T)": -66.5, "ωB97M-V in C-PCM": -77.0}, "energy_without_thermal_terms_by_ωB97M-V_kJ_per_mol": -57.0}, "starts_in_the_search": 8678, "series": ["Si–SiH₃, with H or SiH₃ on the centre, in which what changes is the number of SiH₃ groups on the centre", "Si(SiH₃)–SiH₃, with H or OH on the centre, in which what changes is the number of OH groups on the centre", "Si(SiH₃)–SiH₃, with H or F on the centre, in which what changes is the number of F groups on the centre", "MH₂ with two M′H₃ groups, one of which leaves, in which what changes is the elements M and M′", "SiH₂(SiH₃)–SiH₃ with each etchant"], "structures_ang": {"the separate cluster": ["Si 0.111 -1.782 0.814", "Si -0.860 0.305 0.353", "Si 0.521 1.559 -1.073", "H 0.327 -2.533 -0.451", "H 1.427 -1.596 1.481", "H -0.759 -2.597 1.703", "H -2.189 0.105 -0.289", "H -1.071 1.049 1.626", "H -0.070 2.893 -1.359", "H 0.709 0.839 -2.360", "H 1.854 1.757 -0.445"], "the reactants' complex": ["Si 3.007 -1.254 1.944", "Si 0.787 -1.986 2.154", "Si -0.423 -0.517 3.526", "O -1.023 -1.333 -1.997", "O -1.448 1.196 -3.132", "O -1.638 1.890 -0.671", "O 1.560 -0.376 -1.402", "O 0.810 1.766 0.157", "O 1.279 1.232 -3.706", "O -2.457 -0.405 0.212", "H 3.695 -1.403 3.256", "H 3.751 -2.053 0.935", "H 3.062 0.178 1.554", "H 0.787 -3.341 2.775", "H 0.141 -2.094 0.821", "H 0.213 -0.449 4.869", "H -0.420 0.850 2.942", "H -1.833 -0.956 3.697", "H -1.539 -1.147 -1.178", "H -2.228 1.462 -3.640", "H -1.582 1.553 -2.175", "H -2.123 2.695 -0.442", "H -2.210 0.539 -0.087", "H 1.340 0.359 -0.779", "H -1.211 -0.543 -2.552", "H -0.167 1.859 -0.130", "H 0.780 1.594 1.109", "H 0.302 1.311 -3.626", "H 0.691 -0.811 -1.563", "H -3.410 -0.480 0.063", "H 1.509 0.664 -2.936"], "saddle 1": ["Si 2.006 1.792 -2.173", "Si 1.072 1.778 -0.026", "Si 2.532 1.503 1.784", "O 1.315 -0.408 -0.203", "O 0.148 -1.643 1.723", "O -1.469 -3.006 -0.094", "O -1.815 0.105 2.432", "O -2.537 0.383 -1.900", "O -0.336 -1.393 -2.041", "O -3.342 -0.972 0.347", "H 3.218 0.929 -2.265", "H 1.042 1.284 -3.190", "H 2.418 3.154 -2.626", "H 0.806 3.291 0.112", "H -0.338 1.334 0.134", "H 3.746 0.728 1.402", "H 3.015 2.790 2.368", "H 1.880 0.755 2.897", "H 2.230 -0.692 -0.351", "H 0.793 -1.940 2.381", "H 0.683 -1.162 0.987", "H -1.080 -2.535 -0.872", "H -0.899 -2.699 0.646", "H -1.503 0.975 2.138", "H -1.057 -0.506 2.242", "H -3.209 0.249 -2.585", "H -2.902 -0.062 -1.092", "H -1.066 -0.739 -2.083", "H 0.320 -1.002 -1.386", "H -2.778 -1.767 0.191", "H -2.893 -0.524 1.102"], "intermediate 1": ["Si 1.051 -1.687 -2.510", "Si 0.262 0.403 -1.798", "Si -1.698 0.127 -3.370", "O 1.593 0.725 -0.534", "O -1.618 -0.465 3.012", "O 0.916 2.254 1.529", "O 1.043 0.272 3.507", "O 1.751 -1.306 1.269", "O -0.767 -2.362 1.137", "O -1.819 1.952 1.616", "H 1.188 -1.713 -3.997", "H 2.361 -2.154 -1.960", "H 0.055 -2.743 -2.164", "H 0.648 1.619 -2.582", "H -0.724 0.459 -0.677", "H -1.427 0.062 -4.853", "H -2.655 1.292 -3.275", "H -2.618 -1.050 -3.156", "H 2.459 0.921 -0.925", "H -1.408 -1.142 2.328", "H -1.777 0.365 2.504", "H 1.320 3.132 1.470", "H 1.221 1.746 0.719", "H 1.075 1.063 2.924", "H 0.100 -0.012 3.454", "H 1.748 -0.580 0.591", "H 1.607 -0.829 2.118", "H 0.163 -2.016 1.107", "H -1.125 -2.199 0.252", "H -0.848 2.131 1.558", "H -2.076 1.736 0.706"], "saddle 2": ["Si -1.261 -1.249 -2.741", "Si 0.008 0.480 -1.818", "Si 1.927 -0.466 -3.757", "O 1.222 0.128 -0.663", "O -1.801 0.768 3.210", "O 1.733 1.611 1.653", "O -0.801 2.704 1.448", "O 0.363 -1.743 1.247", "O -2.331 -1.220 1.311", "O 0.720 -0.195 3.547", "H -1.177 -1.264 -4.227", "H -0.736 -2.554 -2.248", "H -2.715 -1.221 -2.382", "H 0.125 1.690 -2.678", "H -0.924 1.016 -0.737", "H 1.426 0.157 -5.045", "H 2.152 -1.894 -4.222", "H 3.364 0.031 -3.771", "H 2.005 -0.246 -1.107", "H -2.090 0.074 2.572", "H -1.524 1.517 2.631", "H 1.618 1.089 0.828", "H 1.515 0.982 2.374", "H 0.140 2.418 1.554", "H -1.059 2.285 0.607", "H 0.708 -1.117 0.572", "H 0.574 -1.311 2.104", "H -2.562 -0.753 0.493", "H -1.371 -1.446 1.212", "H -0.212 0.149 3.578", "H 0.964 -0.421 4.456"], "intermediate 2": ["Si -3.150 2.839 0.879", "Si -1.830 2.289 -0.988", "Si -0.899 -0.138 2.302", "O -0.767 1.050 -0.659", "O -0.326 -3.048 0.099", "O 2.268 -1.098 -2.349", "O 2.716 -0.248 1.435", "O 2.431 -2.599 0.021", "O -0.515 -1.347 -2.065", "O 2.030 1.161 -0.869", "H -2.328 3.305 2.025", "H -3.994 1.699 1.321", "H -4.058 3.954 0.483", "H -2.707 1.888 -2.121", "H -1.059 3.484 -1.428", "H -1.176 -1.637 2.423", "H 0.408 -0.141 3.096", "H -1.813 0.323 3.425", "H -0.818 0.668 0.311", "H -0.471 -2.449 -0.676", "H -0.679 -2.555 0.861", "H 2.270 -0.208 -1.904", "H 2.825 -1.013 -3.136", "H 2.617 -1.134 1.001", "H 1.953 -0.180 2.035", "H 1.476 -2.826 0.115", "H 2.484 -2.182 -0.867", "H 0.436 -1.322 -2.310", "H -0.663 -0.481 -1.622", "H 1.048 1.200 -0.827", "H 2.290 0.746 -0.011"], "saddle 3": ["Si -3.150 2.834 0.840", "Si -1.793 2.219 -0.985", "Si -0.871 -0.082 2.271", "O -0.755 1.001 -0.602", "O -0.306 -3.080 0.107", "O 2.227 -1.076 -2.365", "O 2.785 -0.266 1.413", "O 2.443 -2.595 -0.014", "O -0.554 -1.342 -2.002", "O 1.980 1.159 -0.858", "H -2.357 3.346 1.989", "H -3.995 1.709 1.323", "H -4.067 3.928 0.405", "H -2.681 1.819 -2.115", "H -1.044 3.427 -1.439", "H -1.191 -1.561 2.404", "H 0.434 -0.044 3.047", "H -1.813 0.487 3.308", "H -0.816 0.597 0.513", "H -0.472 -2.464 -0.652", "H -0.673 -2.619 0.881", "H 2.222 -0.192 -1.909", "H 2.781 -0.976 -3.153", "H 2.663 -1.146 0.975", "H 2.045 -0.196 2.039", "H 1.492 -2.830 0.097", "H 2.475 -2.168 -0.899", "H 0.385 -1.320 -2.285", "H -0.677 -0.478 -1.535", "H 0.995 1.164 -0.782", "H 2.285 0.747 -0.016"], "the products' complex": ["Si 0.686 3.531 -0.323", "Si 1.624 1.520 -1.126", "Si 0.566 1.043 3.164", "O 0.592 0.278 -1.054", "O -1.874 0.685 -0.220", "O 1.086 -1.979 0.159", "O -2.735 -1.948 -0.013", "O -0.754 -3.111 -1.633", "O -0.887 -2.344 2.104", "O -0.427 -0.845 -3.211", "H 1.672 4.649 -0.381", "H 0.235 3.418 1.093", "H -0.500 3.947 -1.125", "H 2.877 1.274 -0.341", "H 2.086 1.796 -2.526", "H 1.449 0.658 2.040", "H 1.019 2.339 3.728", "H 0.623 0.004 4.221", "H -0.830 1.180 2.681", "H -1.812 1.017 0.688", "H -0.921 0.547 -0.511", "H 0.964 -1.079 -0.287", "H 2.041 -2.131 0.207", "H -2.492 -0.995 -0.106", "H -2.118 -2.409 -0.628", "H -0.676 -2.391 -2.303", "H -0.040 -2.890 -0.995", "H -1.631 -2.235 1.471", "H -0.100 -2.220 1.530", "H 0.275 -0.933 -3.872", "H 0.002 -0.376 -2.431"]}, "run_times": ["search by a learned potential (OrbMol-v2) plus a model of solvation (31 atoms): 887 s on 32 vCPUs (Intel Xeon).", "convergence of saddles, with the descents to their ends, by B3LYP-D4 in C-PCM water, in PySCF, 4 runs (31 atoms): 621 to 1,587 s each on 8 vCPUs (AMD EPYC, Intel Xeon).", "relaxation of the lowest candidates by B3LYP-D4 in C-PCM water, in PySCF, 4 runs (31 atoms): 414 to 1,771 s each on 8 vCPUs (AMD EPYC).", "vibrations by B3LYP-D4 in C-PCM water, in PySCF, 7 runs (31 atoms): 563 to 1,235 s each on 32 vCPUs (AMD EPYC, Intel Xeon).", "def2-TZVPD single points in PySCF, in four functionals in SMD water, and in ωB97M-V also in C-PCM and a vacuum, 14 runs (3 to 31 atoms): 18 to 1,597 s each on 4 vCPUs (AMD EPYC, Intel Xeon).", "search by a learned potential (OrbMol-v2) plus a model of solvation, 2 runs (11 to 20 atoms): 46 to 803 s each on 16 vCPUs (AMD EPYC).", "relaxation of the lowest candidates by B3LYP-D4 in C-PCM water, in PySCF, 5 runs (3 to 20 atoms): 15 to 267 s each on 4 vCPUs (AMD EPYC).", "vibrations by B3LYP-D4 in C-PCM water, in PySCF, 4 runs (3 to 11 atoms): 7 to 121 s each on 4 vCPUs (AMD EPYC).", "vibrations by B3LYP-D4 in C-PCM water, in PySCF (20 atoms): 323 s on 16 vCPUs (AMD EPYC).", "search by a learned potential (OrbMol-v2) plus a model of solvation, 3 runs (3 to 9 atoms): 10 to 26 s each on 4 vCPUs (AMD EPYC)."]}